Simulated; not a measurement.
{"material": "amorphous Mg₂Y₂O₅ on GaN", "family": "amorphous insulators on GaN and silicon carbide", "design": {"channel": "GaN", "host": "Y", "guest": "Mg", "share": 0.5, "nitrogen": 0}, "what": "one periodic stack of amorphous Mg₂Y₂O₅ and GaN(0001), with two interfaces", "formula": "Ga120Mg26Y26H18N120O74", "method": "Quenched from the melt with the learned potential PET-MAD, and partly relaxed in r²SCAN with the channel's inner planes held. The barriers use this stack's line-up, HSE06 edges for the channel, and dielectric-dependent PBE0 edges for the vibrating glass. The channel is two mirrored halves, whose backs are capped with hydrogen and face each other across a gap.", "check_against_measurements": {"summary": "Barriers for holes were compared with 18 photoemission values from three groups, mostly of simple oxides on GaN. A change of insulator within one group's values was 0.63 eV off, against 1.03 eV for predicting no change, but among the metal oxides alone it was hardly better than predicting no change. Barriers for electrons failed the same check (1.6 eV off, no better than no change), and oxynitrides, the interface's own dipole and the other properties are unchecked.", "properties": {"barrier for holes": {"bar": "missed, with an error in a change of 0.63 eV, where 0.5 was allowed and predicting no change gives 1.03", "least_change_taken_as_resolved": "0.65 eV"}}, "failed": {"barrier for electrons": "an error in a change of 1.63 eV, against a bar of 0.50 and 1.60 for predicting no change"}}, "known_limit": "Against 12 measured cases on GaN and SiC, ten of this method's conduction edges were within about 0.8 eV, as often high as low. MgO's was about 3 eV too low, and that of an oxide of Al and Ti 1.5 eV too high. So a change in the barrier for electrons between insulators was no better than predicting none.", "caveats": ["By our own rule, a cell is partly crystallised if its cations' strongest Bragg peak is over half a perfect crystal's. Glassy ones have 0.15 to 0.4 of it, and some lie between.", "The hybrid's gaps of these glasses can miss those of real films by about 2 eV either way. Silica's is 9.9 eV against a measured 8.9 (Afanas'ev and Stesmans, 2000), and MgO's barriers on GaN are 2.3 eV for holes and 0.1 for electrons, against a measured 1.2 and 2.8 (Supardan and colleagues, 2019)."], "against_photoemission": "This very pair wasn't compared. In the check's MgO on GaN, the insulator's conduction edge over the channel's valence edge is 2.91 eV below one group's measured value, and the barrier for holes is 1.12 eV above one group's measured value. This design may miss by another amount.", "quench_ps": 13.8, "partly_crystallised": false, "strongest_bragg_peak_of_the_cations": 0.291, "barriers_ev": {"electrons": 1.962, "holes": 0.56}, "r2scan_gap_at_one_k_point_ev": 2.011, "largest_force_left_ev_angstrom": 0.096, "structure_from_learned_potential": {"lattice_angstrom": [[9.567, 5.524, 0.0], [-9.567, 5.524, 0.0], [0.0, 0.0, 47.717]], "sites_fractional": [["Ga", 0.0034, 0.5028, 0.5887], ["Ga", 0.1689, 0.8371, 0.5902], ["Ga", 0.0098, 0.0083, 0.5877], ["Ga", 0.1759, 0.3405, 0.5898], ["Ga", 0.3313, 0.6689, 0.5884], ["Ga", 0.3398, 0.1749, 0.589], ["Ga", 0.5079, 0.5085, 0.5872], ["Ga", 0.6792, 0.8416, 0.5875], ["Ga", 0.5053, 0.0042, 0.5809], ["Ga", 0.673, 0.3408, 0.5893], ["Ga", 0.8407, 0.6724, 0.5869], ["Ga", 0.8437, 0.1678, 0.5897], ["N", 0.1679, 0.6719, 0.5749], ["N", 0.3369, 0.0044, 0.5756], ["N", 0.1753, 0.1751, 0.5745], ["N", 0.3392, 0.5062, 0.5746], ["N", 0.5051, 0.8357, 0.5752], ["N", 0.5065, 0.3392, 0.575], ["N", 0.6735, 0.6729, 0.574], ["N", 0.8414, 0.0055, 0.5738], ["N", 0.6749, 0.1719, 0.5758], ["N", 0.8384, 0.5037, 0.5743], ["N", 0.0074, 0.8402, 0.5743], ["N", 0.0069, 0.3373, 0.5755], ["Ga", 0.1662, 0.6672, 0.534], ["Ga", 0.3312, 0.0002, 0.5333], ["Ga", 0.1676, 0.1683, 0.5339], ["Ga", 0.3334, 0.4999, 0.5338], ["Ga", 0.5004, 0.8313, 0.5331], ["Ga", 0.5008, 0.334, 0.5339], ["Ga", 0.6676, 0.6671, 0.5333], ["Ga", 0.8348, 0.0011, 0.5334], ["Ga", 0.6703, 0.1698, 0.5334], ["Ga", 0.8344, 0.5006, 0.5337], ["Ga", 0.001, 0.8343, 0.5337], ["Ga", 0.0016, 0.3341, 0.5343], ["N", 0.0, 0.5, 0.5202], ["N", 0.1667, 0.8333, 0.5202], ["N", 0.0, 0.0, 0.5202], ["N", 0.1667, 0.3333, 0.5202], ["N", 0.3333, 0.6667, 0.5202], ["N", 0.3333, 0.1667, 0.5202], ["N", 0.5, 0.5, 0.5202], ["N", 0.6667, 0.8333, 0.5202], ["N", 0.5, 0.0, 0.5202], ["N", 0.6667, 0.3333, 0.5202], ["N", 0.8333, 0.6667, 0.5202], ["N", 0.8333, 0.1667, 0.5202], ["Ga", 0.0, 0.5, 0.4791], ["Ga", 0.1667, 0.8333, 0.4791], ["Ga", 0.0, 0.0, 0.4791], ["Ga", 0.1667, 0.3333, 0.4791], ["Ga", 0.3333, 0.6667, 0.4791], ["Ga", 0.3333, 0.1667, 0.4791], ["Ga", 0.5, 0.5, 0.4791], ["Ga", 0.6667, 0.8333, 0.4791], ["Ga", 0.5, 0.0, 0.4791], ["Ga", 0.6667, 0.3333, 0.4791], ["Ga", 0.8333, 0.6667, 0.4791], ["Ga", 0.8333, 0.1667, 0.4791], ["N", 0.1667, 0.6667, 0.4657], ["N", 0.3333, 1.0, 0.4657], ["N", 0.1667, 0.1667, 0.4657], ["N", 0.3333, 0.5, 0.4657], ["N", 0.5, 0.8333, 0.4657], ["N", 0.5, 0.3333, 0.4657], ["N", 0.6667, 0.6667, 0.4657], ["N", 0.8333, 1.0, 0.4657], ["N", 0.6667, 0.1667, 0.4657], ["N", 0.8333, 0.5, 0.4657], ["N", 0.0, 0.8333, 0.4657], ["N", 1.0, 0.3333, 0.4657], ["Ga", 0.1667, 0.6667, 0.4247], ["Ga", 0.3333, 1.0, 0.4247], ["Ga", 0.1667, 0.1667, 0.4247], ["Ga", 0.3333, 0.5, 0.4247], ["Ga", 0.5, 0.8333, 0.4247], ["Ga", 0.5, 0.3333, 0.4247], ["Ga", 0.6667, 0.6667, 0.4247], ["Ga", 0.8333, 1.0, 0.4247], ["Ga", 0.6667, 0.1667, 0.4247], ["Ga", 0.8333, 0.5, 0.4247], ["Ga", 0.0, 0.8333, 0.4247], ["Ga", 1.0, 0.3333, 0.4247], ["N", 0.0, 0.5, 0.4113], ["N", 0.1667, 0.8333, 0.4113], ["N", 0.0, 0.0, 0.4113], ["N", 0.1667, 0.3333, 0.4113], ["N", 0.3333, 0.6667, 0.4113], ["N", 0.3333, 0.1667, 0.4113], ["N", 0.5, 0.5, 0.4113], ["N", 0.6667, 0.8333, 0.4113], ["N", 0.5, 0.0, 0.4113], ["N", 0.6667, 0.3333, 0.4113], ["N", 0.8333, 0.6667, 0.4113], ["N", 0.8333, 0.1667, 0.4113], ["Ga", 0.0, 0.5, 0.3703], ["Ga", 0.1667, 0.8333, 0.3703], ["Ga", 0.0, 0.0, 0.3703], ["Ga", 0.1667, 0.3333, 0.3703], ["Ga", 0.3333, 0.6667, 0.3703], ["Ga", 0.3333, 0.1667, 0.3703], ["Ga", 0.5, 0.5, 0.3703], ["Ga", 0.6667, 0.8333, 0.3703], ["Ga", 0.5, 0.0, 0.3703], ["Ga", 0.6667, 0.3333, 0.3703], ["Ga", 0.8333, 0.6667, 0.3703], ["Ga", 0.8333, 0.1667, 0.3703], ["N", 0.1667, 0.6667, 0.3569], ["N", 0.3333, 1.0, 0.3569], ["N", 0.1667, 0.1667, 0.3569], ["N", 0.3333, 0.5, 0.3569], ["N", 0.5, 0.8333, 0.3569], ["N", 0.5, 0.3333, 0.3569], ["N", 0.6667, 0.6667, 0.3569], ["N", 0.8333, 1.0, 0.3569], ["N", 0.6667, 0.1667, 0.3569], ["N", 0.8333, 0.5, 0.3569], ["N", 0.0, 0.8333, 0.3569], ["N", 1.0, 0.3333, 0.3569], ["H", 0.3333, 1.0, 0.3355], ["H", 0.1667, 0.1667, 0.3355], ["H", 0.3333, 0.5, 0.3355], ["H", 0.5, 0.8333, 0.3355], ["H", 0.6667, 0.6667, 0.3355], ["H", 0.6667, 0.1667, 0.3355], ["H", 0.8333, 0.5, 0.3355], ["H", 0.0, 0.8333, 0.3355], ["H", 1.0, 0.3333, 0.3355], ["Ga", 0.9969, 0.4957, 0.996], ["Ga", 0.1603, 0.8229, 0.9975], ["Ga", 0.0038, 0.999, 0.9992], ["Ga", 0.1717, 0.3286, 0.9992], ["Ga", 0.3284, 0.6596, 0.9976], ["Ga", 0.3313, 0.1632, 0.0006], ["Ga", 0.4997, 0.5022, 0.0016], ["Ga", 0.6698, 0.834, 0.9989], ["Ga", 0.4966, 0.9961, 0.0072], ["Ga", 0.6637, 0.3346, 0.008], ["Ga", 0.8336, 0.6671, 0.0013], ["Ga", 0.8329, 0.1673, 0.9996], ["N", 0.1616, 0.66, 0.0123], ["N", 0.3278, 0.9921, 0.0133], ["N", 0.1669, 0.1629, 0.0143], ["N", 0.3322, 0.4997, 0.014], ["N", 0.4991, 0.8296, 0.0122], ["N", 0.4966, 0.3314, 0.0148], ["N", 0.6676, 0.6692, 0.0144], ["N", 0.8351, 0.0013, 0.0128], ["N", 0.6639, 0.1657, 0.0141], ["N", 0.8342, 0.4975, 0.0136], ["N", 0.0023, 0.8327, 0.0135], ["N", 0.0013, 0.3325, 0.0118], ["Ga", 0.1659, 0.6657, 0.0532], ["Ga", 0.33, 0.9984, 0.0549], ["Ga", 0.1658, 0.1664, 0.0546], ["Ga", 0.3323, 0.4999, 0.0543], ["Ga", 0.4997, 0.8297, 0.0546], ["Ga", 0.4976, 0.3333, 0.0558], ["Ga", 0.6671, 0.6673, 0.0547], ["Ga", 0.8342, 0.9998, 0.0538], ["Ga", 0.6681, 0.1664, 0.0562], ["Ga", 0.8367, 0.5022, 0.0551], ["Ga", 0.0012, 0.8343, 0.0541], ["Ga", 0.0013, 0.3344, 0.0533], ["N", 0.0, 0.5, 0.0678], ["N", 0.1667, 0.8333, 0.0678], ["N", 0.0, 0.0, 0.0678], ["N", 0.1667, 0.3333, 0.0678], ["N", 0.3333, 0.6667, 0.0678], ["N", 0.3333, 0.1667, 0.0678], ["N", 0.5, 0.5, 0.0678], ["N", 0.6667, 0.8333, 0.0678], ["N", 0.5, 0.0, 0.0678], ["N", 0.6667, 0.3333, 0.0678], ["N", 0.8333, 0.6667, 0.0678], ["N", 0.8333, 0.1667, 0.0678], ["Ga", 0.0, 0.5, 0.1089], ["Ga", 0.1667, 0.8333, 0.1089], ["Ga", 0.0, 0.0, 0.1089], ["Ga", 0.1667, 0.3333, 0.1089], ["Ga", 0.3333, 0.6667, 0.1089], ["Ga", 0.3333, 0.1667, 0.1089], ["Ga", 0.5, 0.5, 0.1089], ["Ga", 0.6667, 0.8333, 0.1089], ["Ga", 0.5, 0.0, 0.1089], ["Ga", 0.6667, 0.3333, 0.1089], ["Ga", 0.8333, 0.6667, 0.1089], ["Ga", 0.8333, 0.1667, 0.1089], ["N", 0.1667, 0.6667, 0.1223], ["N", 0.3333, 1.0, 0.1223], ["N", 0.1667, 0.1667, 0.1223], ["N", 0.3333, 0.5, 0.1223], ["N", 0.5, 0.8333, 0.1223], ["N", 0.5, 0.3333, 0.1223], ["N", 0.6667, 0.6667, 0.1223], ["N", 0.8333, 1.0, 0.1223], ["N", 0.6667, 0.1667, 0.1223], ["N", 0.8333, 0.5, 0.1223], ["N", 0.0, 0.8333, 0.1223], ["N", 1.0, 0.3333, 0.1223], ["Ga", 0.1667, 0.6667, 0.1633], ["Ga", 0.3333, 1.0, 0.1633], ["Ga", 0.1667, 0.1667, 0.1633], ["Ga", 0.3333, 0.5, 0.1633], ["Ga", 0.5, 0.8333, 0.1633], ["Ga", 0.5, 0.3333, 0.1633], ["Ga", 0.6667, 0.6667, 0.1633], ["Ga", 0.8333, 1.0, 0.1633], ["Ga", 0.6667, 0.1667, 0.1633], ["Ga", 0.8333, 0.5, 0.1633], ["Ga", 0.0, 0.8333, 0.1633], ["Ga", 1.0, 0.3333, 0.1633], ["N", 0.0, 0.5, 0.1767], ["N", 0.1667, 0.8333, 0.1767], ["N", 0.0, 0.0, 0.1767], ["N", 0.1667, 0.3333, 0.1767], ["N", 0.3333, 0.6667, 0.1767], ["N", 0.3333, 0.1667, 0.1767], ["N", 0.5, 0.5, 0.1767], ["N", 0.6667, 0.8333, 0.1767], ["N", 0.5, 0.0, 0.1767], ["N", 0.6667, 0.3333, 0.1767], ["N", 0.8333, 0.6667, 0.1767], ["N", 0.8333, 0.1667, 0.1767], ["Ga", 0.0, 0.5, 0.2177], ["Ga", 0.1667, 0.8333, 0.2177], ["Ga", 0.0, 0.0, 0.2177], ["Ga", 0.1667, 0.3333, 0.2177], ["Ga", 0.3333, 0.6667, 0.2177], ["Ga", 0.3333, 0.1667, 0.2177], ["Ga", 0.5, 0.5, 0.2177], ["Ga", 0.6667, 0.8333, 0.2177], ["Ga", 0.5, 0.0, 0.2177], ["Ga", 0.6667, 0.3333, 0.2177], ["Ga", 0.8333, 0.6667, 0.2177], ["Ga", 0.8333, 0.1667, 0.2177], ["N", 0.1667, 0.6667, 0.2311], ["N", 0.3333, 1.0, 0.2311], ["N", 0.1667, 0.1667, 0.2311], ["N", 0.3333, 0.5, 0.2311], ["N", 0.5, 0.8333, 0.2311], ["N", 0.5, 0.3333, 0.2311], ["N", 0.6667, 0.6667, 0.2311], ["N", 0.8333, 1.0, 0.2311], ["N", 0.6667, 0.1667, 0.2311], ["N", 0.8333, 0.5, 0.2311], ["N", 0.0, 0.8333, 0.2311], ["N", 1.0, 0.3333, 0.2311], ["H", 0.3333, 1.0, 0.2525], ["H", 0.1667, 0.1667, 0.2525], ["H", 0.3333, 0.5, 0.2525], ["H", 0.5, 0.8333, 0.2525], ["H", 0.6667, 0.6667, 0.2525], ["H", 0.6667, 0.1667, 0.2525], ["H", 0.8333, 0.5, 0.2525], ["H", 0.0, 0.8333, 0.2525], ["H", 1.0, 0.3333, 0.2525], ["O", 0.3471, 0.1864, 0.6275], ["O", 0.4833, 0.389, 0.6781], ["O", 0.3433, 0.9457, 0.9129], ["O", 0.1958, 0.63, 0.9048], ["O", 0.1464, 0.4376, 0.7951], ["Y", 0.3186, 0.4666, 0.769], ["Y", 0.507, 0.3573, 0.8208], ["Mg", 0.9593, 0.9148, 0.8721], ["O", 0.6187, 0.0336, 0.7471], ["O", 0.7077, 0.5517, 0.8062], ["O", 0.0458, 0.6307, 0.7919], ["O", 0.6744, 0.1202, 0.8966], ["Mg", 0.1187, 0.3115, 0.8272], ["Y", 0.193, 0.0029, 0.9342], ["O", 0.3216, 0.8566, 0.7378], ["O", 0.3455, 0.1574, 0.9633], ["O", 0.9737, 0.1215, 0.8054], ["Mg", 0.106, 0.3688, 0.7117], ["O", 0.0906, 0.5208, 0.7312], ["O", 0.1954, 0.0638, 0.7653], ["O", 0.1009, 0.6237, 0.6785], ["O", 0.585, 0.3103, 0.9224], ["Y", 0.8683, 0.8569, 0.6508], ["O", 0.796, 0.1572, 0.9621], ["Y", 0.8452, 0.3188, 0.6518], ["O", 0.5133, 0.1895, 0.7966], ["O", 0.3466, 0.5822, 0.6806], ["O", 0.5241, 0.7634, 0.8723], ["Y", 0.6886, 0.5142, 0.6548], ["O", 0.7121, 0.641, 0.9105], ["Mg", 0.6663, 0.4913, 0.7654], ["Mg", 0.6705, 0.6622, 0.9481], ["Mg", 0.467, 0.0296, 0.7223], ["O", 0.8018, 0.2273, 0.7871], ["Mg", 0.5389, 0.2627, 0.6953], ["O", 0.5159, 0.5056, 0.9643], ["O", 0.691, 0.3537, 0.6273], ["Mg", 0.3655, 0.355, 0.644], ["Y", 0.2093, 0.8738, 0.8712], ["O", 0.0283, 0.3274, 0.6742], ["Y", 0.6284, 0.7805, 0.824], ["O", 0.2733, 0.3537, 0.7262], ["Mg", 0.3918, 0.1995, 0.7655], ["Y", 0.1008, 0.1072, 0.7263], ["Mg", 0.479, 0.0267, 0.819], ["O", 0.885, 0.9369, 0.7338], ["Mg", 0.8244, 0.1477, 0.8211], ["O", 0.0034, 0.5018, 0.6279], ["O", 0.7901, 0.7714, 0.8511], ["Y", 0.244, 0.0221, 0.6569], ["Mg", 0.8184, 0.7891, 0.7637], ["O", 0.511, 0.2142, 0.7352], ["Y", 0.4841, 0.5391, 0.7099], ["O", 0.8456, 0.9745, 0.8944], ["Mg", 0.559, 0.9598, 0.8711], ["Y", 0.2657, 0.687, 0.7086], ["O", 0.4253, 0.0181, 0.8584], ["Mg", 0.0389, 0.1866, 0.6482], ["O", 0.0803, 0.6678, 0.8498], ["O", 0.6856, 0.8379, 0.9604], ["O", 0.2767, 0.2746, 0.8321], ["O", 0.0417, 0.8476, 0.9024], ["Mg", 0.8576, 0.1526, 0.8826], ["Y", 0.9195, 0.6983, 0.8234], ["O", 0.0238, 0.0231, 0.6259], ["O", 0.973, 0.4808, 0.9573], ["Y", 0.0259, 0.4738, 0.8738], ["Mg", 0.3454, 0.5996, 0.8824], ["O", 0.8301, 0.6598, 0.9639], ["Mg", 0.021, 0.6744, 0.6469], ["O", 0.9776, 0.7436, 0.7346], ["O", 0.2163, 0.5043, 0.8519], ["O", 0.9404, 0.2715, 0.8505], ["O", 0.681, 0.6277, 0.7378], ["Y", 0.5072, 0.6961, 0.6473], ["Mg", 0.6523, 0.2208, 0.7633], ["O", 0.082, 0.0559, 0.6798], ["O", 0.6946, 0.8483, 0.6261], ["Y", 0.9495, 0.6582, 0.9298], ["O", 0.3418, 0.8597, 0.7979], ["Mg", 0.0907, 0.0373, 0.8073], ["O", 0.4614, 0.394, 0.7759], ["O", 0.0009, 0.2311, 0.7402], ["O", 0.4039, 0.6462, 0.7393], ["O", 0.8521, 0.6808, 0.6255], ["O", 0.5267, 0.3607, 0.8663], ["Y", 0.7754, 0.2919, 0.9285], ["Mg", 0.6705, 0.4635, 0.8935], ["Y", 0.1401, 0.8309, 0.7658], ["O", 0.1651, 0.8445, 0.6289], ["O", 0.3214, 0.4391, 0.9045], ["O", 0.7429, 0.3857, 0.6846], ["O", 0.5184, 0.5233, 0.6266], ["Mg", 0.8241, 0.7622, 0.7109], ["O", 0.8613, 0.1644, 0.6279], ["Mg", 0.3243, 0.3045, 0.8729], ["O", 0.6623, 0.7104, 0.6799], ["Y", 0.225, 0.6427, 0.8168], ["Y", 0.1591, 0.4526, 0.9352], ["O", 0.2015, 0.3235, 0.9619], ["Y", 0.918, 0.5528, 0.7114], ["Y", 0.4004, 0.3388, 0.9356], ["O", 0.2925, 0.1634, 0.9018], ["O", 0.9697, 0.2979, 0.9106], ["O", 0.1529, 0.8086, 0.9586], ["Mg", 0.474, 0.144, 0.8945], ["O", 0.79, 0.4237, 0.7508], ["O", 0.416, 0.0616, 0.6848], ["Y", 0.8295, 0.067, 0.7627], ["O", 0.6408, 0.9885, 0.832], ["O", 0.1964, 0.3518, 0.6291], ["Mg", 0.1714, 0.5109, 0.6509], ["O", 0.4272, 0.6553, 0.8009], ["Y", 0.8516, 0.0193, 0.9398], ["Mg", 0.6928, 0.7678, 0.8861], ["Y", 0.4806, 0.8274, 0.7669], ["O", 0.8916, 0.6943, 0.6778], ["O", 0.0136, 0.0032, 0.9606], ["O", 0.0921, 0.9365, 0.8433], ["O", 0.695, 0.8541, 0.7817], ["O", 0.3229, 0.6667, 0.6265], ["O", 0.8578, 0.4831, 0.8995], ["Mg", 0.2906, 0.7788, 0.9345], ["O", 0.3116, 0.6524, 0.9598], ["Y", 0.9702, 0.4241, 0.7706], ["O", 0.9704, 0.8444, 0.7908]]}, "structure_after_r2scan": {"lattice_angstrom": [[9.567, 5.524, 0.0], [-9.567, 5.524, 0.0], [0.0, 0.0, 47.717]], "sites_fractional": [["Ga", 0.9991, 0.5, 0.5883], ["Ga", 0.1639, 0.8334, 0.5903], ["Ga", 0.0051, 0.0051, 0.5879], ["Ga", 0.1717, 0.3386, 0.5889], ["Ga", 0.3274, 0.6664, 0.5883], ["Ga", 0.3352, 0.1721, 0.589], ["Ga", 0.5036, 0.5067, 0.5874], ["Ga", 0.6754, 0.8393, 0.5879], ["Ga", 0.5017, 0.0022, 0.5813], ["Ga", 0.669, 0.3395, 0.5889], ["Ga", 0.8362, 0.6698, 0.587], ["Ga", 0.8377, 0.1659, 0.5887], ["N", 0.1643, 0.6697, 0.5746], ["N", 0.3329, 0.0017, 0.5757], ["N", 0.1709, 0.1721, 0.5744], ["N", 0.3358, 0.5044, 0.5743], ["N", 0.5018, 0.834, 0.5751], ["N", 0.502, 0.3372, 0.5749], ["N", 0.6695, 0.6707, 0.5739], ["N", 0.8375, 0.0031, 0.5736], ["N", 0.6701, 0.1703, 0.5751], ["N", 0.835, 0.5022, 0.574], ["N", 0.0034, 0.8376, 0.5743], ["N", 0.003, 0.3353, 0.5749], ["Ga", 0.1656, 0.667, 0.5341], ["Ga", 0.3306, 1.0, 0.5336], ["Ga", 0.1669, 0.1678, 0.534], ["Ga", 0.3332, 0.4998, 0.5338], ["Ga", 0.5001, 0.8312, 0.5334], ["Ga", 0.5003, 0.334, 0.5341], ["Ga", 0.6672, 0.6669, 0.5335], ["Ga", 0.8343, 0.0005, 0.5335], ["Ga", 0.6695, 0.1693, 0.5334], ["Ga", 0.834, 0.5006, 0.5337], ["Ga", 0.0004, 0.834, 0.5339], ["Ga", 0.0012, 0.334, 0.5342], ["N", 0.0, 0.5, 0.5202], ["N", 0.1667, 0.8333, 0.5202], ["N", 0.0, 0.0, 0.5202], ["N", 0.1667, 0.3333, 0.5202], ["N", 0.3333, 0.6667, 0.5202], ["N", 0.3333, 0.1667, 0.5202], ["N", 0.5, 0.5, 0.5202], ["N", 0.6667, 0.8333, 0.5202], ["N", 0.5, 0.0, 0.5202], ["N", 0.6667, 0.3333, 0.5202], ["N", 0.8333, 0.6667, 0.5202], ["N", 0.8333, 0.1667, 0.5202], ["Ga", 0.0, 0.5, 0.4791], ["Ga", 0.1667, 0.8333, 0.4791], ["Ga", 0.0, 0.0, 0.4791], ["Ga", 0.1667, 0.3333, 0.4791], ["Ga", 0.3333, 0.6667, 0.4791], ["Ga", 0.3333, 0.1667, 0.4791], ["Ga", 0.5, 0.5, 0.4791], ["Ga", 0.6667, 0.8333, 0.4791], ["Ga", 0.5, 0.0, 0.4791], ["Ga", 0.6667, 0.3333, 0.4791], ["Ga", 0.8333, 0.6667, 0.4791], ["Ga", 0.8333, 0.1667, 0.4791], ["N", 0.1667, 0.6667, 0.4657], ["N", 0.3333, 1.0, 0.4657], ["N", 0.1667, 0.1667, 0.4657], ["N", 0.3333, 0.5, 0.4657], ["N", 0.5, 0.8333, 0.4657], ["N", 0.5, 0.3333, 0.4657], ["N", 0.6667, 0.6667, 0.4657], ["N", 0.8333, 1.0, 0.4657], ["N", 0.6667, 0.1667, 0.4657], ["N", 0.8333, 0.5, 0.4657], ["N", 0.0, 0.8333, 0.4657], ["N", 1.0, 0.3333, 0.4657], ["Ga", 0.1667, 0.6667, 0.4247], ["Ga", 0.3333, 1.0, 0.4247], ["Ga", 0.1667, 0.1667, 0.4247], ["Ga", 0.3333, 0.5, 0.4247], ["Ga", 0.5, 0.8333, 0.4247], ["Ga", 0.5, 0.3333, 0.4247], ["Ga", 0.6667, 0.6667, 0.4247], ["Ga", 0.8333, 1.0, 0.4247], ["Ga", 0.6667, 0.1667, 0.4247], ["Ga", 0.8333, 0.5, 0.4247], ["Ga", 0.0, 0.8333, 0.4247], ["Ga", 1.0, 0.3333, 0.4247], ["N", 0.0, 0.5, 0.4113], ["N", 0.1667, 0.8333, 0.4113], ["N", 0.0, 0.0, 0.4113], ["N", 0.1667, 0.3333, 0.4113], ["N", 0.3333, 0.6667, 0.4113], ["N", 0.3333, 0.1667, 0.4113], ["N", 0.5, 0.5, 0.4113], ["N", 0.6667, 0.8333, 0.4113], ["N", 0.5, 0.0, 0.4113], ["N", 0.6667, 0.3333, 0.4113], ["N", 0.8333, 0.6667, 0.4113], ["N", 0.8333, 0.1667, 0.4113], ["Ga", 0.0, 0.5, 0.3703], ["Ga", 0.1667, 0.8333, 0.3703], ["Ga", 0.0, 0.0, 0.3703], ["Ga", 0.1667, 0.3333, 0.3703], ["Ga", 0.3333, 0.6667, 0.3703], ["Ga", 0.3333, 0.1667, 0.3703], ["Ga", 0.5, 0.5, 0.3703], ["Ga", 0.6667, 0.8333, 0.3703], ["Ga", 0.5, 0.0, 0.3703], ["Ga", 0.6667, 0.3333, 0.3703], ["Ga", 0.8333, 0.6667, 0.3703], ["Ga", 0.8333, 0.1667, 0.3703], ["N", 0.1667, 0.6667, 0.3569], ["N", 0.3333, 1.0, 0.3569], ["N", 0.1667, 0.1667, 0.3569], ["N", 0.3333, 0.5, 0.3569], ["N", 0.5, 0.8333, 0.3569], ["N", 0.5, 0.3333, 0.3569], ["N", 0.6667, 0.6667, 0.3569], ["N", 0.8333, 1.0, 0.3569], ["N", 0.6667, 0.1667, 0.3569], ["N", 0.8333, 0.5, 0.3569], ["N", 0.0, 0.8333, 0.3569], ["N", 1.0, 0.3333, 0.3569], ["H", 0.3333, 1.0, 0.3355], ["H", 0.1667, 0.1667, 0.3355], ["H", 0.3333, 0.5, 0.3355], ["H", 0.5, 0.8333, 0.3355], ["H", 0.6667, 0.6667, 0.3355], ["H", 0.6667, 0.1667, 0.3355], ["H", 0.8333, 0.5, 0.3355], ["H", 0.0, 0.8333, 0.3355], ["H", 1.0, 0.3333, 0.3355], ["Ga", 0.9929, 0.4927, 0.996], ["Ga", 0.156, 0.8194, 0.9975], ["Ga", 0.0, 0.9969, 0.9988], ["Ga", 0.1682, 0.3259, 0.9992], ["Ga", 0.3237, 0.6558, 0.9973], ["Ga", 0.3273, 0.1597, 0.0], ["Ga", 0.4958, 0.4989, 0.0012], ["Ga", 0.6661, 0.8313, 0.9987], ["Ga", 0.4943, 0.9943, 0.0064], ["Ga", 0.6617, 0.3335, 0.0075], ["Ga", 0.8303, 0.665, 0.0011], ["Ga", 0.8292, 0.1644, 0.9994], ["N", 0.1584, 0.6575, 0.0124], ["N", 0.3251, 0.9895, 0.0131], ["N", 0.1637, 0.1601, 0.0143], ["N", 0.3292, 0.4969, 0.014], ["N", 0.4955, 0.8271, 0.0121], ["N", 0.4934, 0.3283, 0.0144], ["N", 0.664, 0.6663, 0.0143], ["N", 0.8318, 0.9988, 0.0128], ["N", 0.6613, 0.1642, 0.0142], ["N", 0.832, 0.4964, 0.0138], ["N", 0.999, 0.8309, 0.0134], ["N", 0.9982, 0.3298, 0.0118], ["Ga", 0.1654, 0.6653, 0.0531], ["Ga", 0.3297, 0.9981, 0.0546], ["Ga", 0.1653, 0.166, 0.0543], ["Ga", 0.332, 0.4997, 0.0541], ["Ga", 0.4992, 0.8296, 0.0542], ["Ga", 0.4972, 0.3331, 0.0554], ["Ga", 0.6666, 0.667, 0.0545], ["Ga", 0.8339, 0.9995, 0.0537], ["Ga", 0.6677, 0.1663, 0.0559], ["Ga", 0.8363, 0.5019, 0.0549], ["Ga", 0.0008, 0.8341, 0.0539], ["Ga", 0.001, 0.3341, 0.0531], ["N", 0.0, 0.5, 0.0678], ["N", 0.1667, 0.8333, 0.0678], ["N", 0.0, 0.0, 0.0678], ["N", 0.1667, 0.3333, 0.0678], ["N", 0.3333, 0.6667, 0.0678], ["N", 0.3333, 0.1667, 0.0678], ["N", 0.5, 0.5, 0.0678], ["N", 0.6667, 0.8333, 0.0678], ["N", 0.5, 0.0, 0.0678], ["N", 0.6667, 0.3333, 0.0678], ["N", 0.8333, 0.6667, 0.0678], ["N", 0.8333, 0.1667, 0.0678], ["Ga", 0.0, 0.5, 0.1089], ["Ga", 0.1667, 0.8333, 0.1089], ["Ga", 0.0, 0.0, 0.1089], ["Ga", 0.1667, 0.3333, 0.1089], ["Ga", 0.3333, 0.6667, 0.1089], ["Ga", 0.3333, 0.1667, 0.1089], ["Ga", 0.5, 0.5, 0.1089], ["Ga", 0.6667, 0.8333, 0.1089], ["Ga", 0.5, 0.0, 0.1089], ["Ga", 0.6667, 0.3333, 0.1089], ["Ga", 0.8333, 0.6667, 0.1089], ["Ga", 0.8333, 0.1667, 0.1089], ["N", 0.1667, 0.6667, 0.1223], ["N", 0.3333, 1.0, 0.1223], ["N", 0.1667, 0.1667, 0.1223], ["N", 0.3333, 0.5, 0.1223], ["N", 0.5, 0.8333, 0.1223], ["N", 0.5, 0.3333, 0.1223], ["N", 0.6667, 0.6667, 0.1223], ["N", 0.8333, 1.0, 0.1223], ["N", 0.6667, 0.1667, 0.1223], ["N", 0.8333, 0.5, 0.1223], ["N", 0.0, 0.8333, 0.1223], ["N", 1.0, 0.3333, 0.1223], ["Ga", 0.1667, 0.6667, 0.1633], ["Ga", 0.3333, 1.0, 0.1633], ["Ga", 0.1667, 0.1667, 0.1633], ["Ga", 0.3333, 0.5, 0.1633], ["Ga", 0.5, 0.8333, 0.1633], ["Ga", 0.5, 0.3333, 0.1633], ["Ga", 0.6667, 0.6667, 0.1633], ["Ga", 0.8333, 1.0, 0.1633], ["Ga", 0.6667, 0.1667, 0.1633], ["Ga", 0.8333, 0.5, 0.1633], ["Ga", 0.0, 0.8333, 0.1633], ["Ga", 1.0, 0.3333, 0.1633], ["N", 0.0, 0.5, 0.1767], ["N", 0.1667, 0.8333, 0.1767], ["N", 0.0, 0.0, 0.1767], ["N", 0.1667, 0.3333, 0.1767], ["N", 0.3333, 0.6667, 0.1767], ["N", 0.3333, 0.1667, 0.1767], ["N", 0.5, 0.5, 0.1767], ["N", 0.6667, 0.8333, 0.1767], ["N", 0.5, 0.0, 0.1767], ["N", 0.6667, 0.3333, 0.1767], ["N", 0.8333, 0.6667, 0.1767], ["N", 0.8333, 0.1667, 0.1767], ["Ga", 0.0, 0.5, 0.2177], ["Ga", 0.1667, 0.8333, 0.2177], ["Ga", 0.0, 0.0, 0.2177], ["Ga", 0.1667, 0.3333, 0.2177], ["Ga", 0.3333, 0.6667, 0.2177], ["Ga", 0.3333, 0.1667, 0.2177], ["Ga", 0.5, 0.5, 0.2177], ["Ga", 0.6667, 0.8333, 0.2177], ["Ga", 0.5, 0.0, 0.2177], ["Ga", 0.6667, 0.3333, 0.2177], ["Ga", 0.8333, 0.6667, 0.2177], ["Ga", 0.8333, 0.1667, 0.2177], ["N", 0.1667, 0.6667, 0.2311], ["N", 0.3333, 1.0, 0.2311], ["N", 0.1667, 0.1667, 0.2311], ["N", 0.3333, 0.5, 0.2311], ["N", 0.5, 0.8333, 0.2311], ["N", 0.5, 0.3333, 0.2311], ["N", 0.6667, 0.6667, 0.2311], ["N", 0.8333, 1.0, 0.2311], ["N", 0.6667, 0.1667, 0.2311], ["N", 0.8333, 0.5, 0.2311], ["N", 0.0, 0.8333, 0.2311], ["N", 1.0, 0.3333, 0.2311], ["H", 0.3333, 1.0, 0.2525], ["H", 0.1667, 0.1667, 0.2525], ["H", 0.3333, 0.5, 0.2525], ["H", 0.5, 0.8333, 0.2525], ["H", 0.6667, 0.6667, 0.2525], ["H", 0.6667, 0.1667, 0.2525], ["H", 0.8333, 0.5, 0.2525], ["H", 0.0, 0.8333, 0.2525], ["H", 1.0, 0.3333, 0.2525], ["O", 0.335, 0.1804, 0.6274], ["O", 0.4665, 0.3763, 0.6778], ["O", 0.3249, 0.9291, 0.9131], ["O", 0.1743, 0.6139, 0.9053], ["O", 0.1201, 0.4173, 0.7952], ["Y", 0.2912, 0.446, 0.7688], ["Y", 0.4838, 0.3464, 0.82], ["Mg", 0.9366, 0.8944, 0.8724], ["O", 0.594, 0.0136, 0.7467], ["O", 0.6828, 0.5452, 0.8042], ["O", 0.0203, 0.6108, 0.792], ["O", 0.6532, 0.1027, 0.8969], ["Mg", 0.0939, 0.2914, 0.8274], ["Y", 0.1784, 0.991, 0.9339], ["O", 0.2968, 0.8365, 0.7377], ["O", 0.3341, 0.1472, 0.9628], ["O", 0.9477, 0.1019, 0.8058], ["Mg", 0.0799, 0.3451, 0.7115], ["O", 0.0653, 0.4973, 0.731], ["O", 0.1716, 0.0443, 0.7654], ["O", 0.0791, 0.6022, 0.6782], ["O", 0.5678, 0.2962, 0.9211], ["Y", 0.8593, 0.8483, 0.6518], ["O", 0.7832, 0.1485, 0.9624], ["Y", 0.8356, 0.3148, 0.6519], ["O", 0.4911, 0.1748, 0.7968], ["O", 0.3333, 0.5732, 0.6799], ["O", 0.5024, 0.7463, 0.8722], ["Y", 0.6748, 0.506, 0.6552], ["O", 0.7018, 0.6312, 0.9106], ["Mg", 0.6407, 0.4703, 0.7643], ["Mg", 0.6613, 0.6557, 0.9481], ["Mg", 0.4413, 0.0108, 0.7225], ["O", 0.7769, 0.208, 0.7868], ["Mg", 0.5216, 0.2494, 0.6954], ["O", 0.5066, 0.4969, 0.9639], ["O", 0.6836, 0.3506, 0.6267], ["Mg", 0.3534, 0.3502, 0.6438], ["Y", 0.1887, 0.8581, 0.8707], ["O", 0.0152, 0.3137, 0.6731], ["Y", 0.6044, 0.7579, 0.8235], ["O", 0.2492, 0.3357, 0.7254], ["Mg", 0.3676, 0.1806, 0.7659], ["Y", 0.0754, 0.0834, 0.7269], ["Mg", 0.455, 0.0095, 0.8188], ["O", 0.8602, 0.9153, 0.7347], ["Mg", 0.7987, 0.1298, 0.821], ["O", 0.9952, 0.4955, 0.627], ["O", 0.7678, 0.753, 0.8512], ["Y", 0.2294, 0.0142, 0.6569], ["Mg", 0.7888, 0.765, 0.7645], ["O", 0.4862, 0.1958, 0.7352], ["Y", 0.4612, 0.5218, 0.7099], ["O", 0.8259, 0.9585, 0.8944], ["Mg", 0.5394, 0.9426, 0.8705], ["Y", 0.2415, 0.6654, 0.7092], ["O", 0.4056, 0.0024, 0.8586], ["Mg", 0.0224, 0.1814, 0.6458], ["O", 0.0572, 0.6501, 0.85], ["O", 0.6783, 0.8322, 0.9603], ["O", 0.2544, 0.2581, 0.8319], ["O", 0.026, 0.8347, 0.9026], ["Mg", 0.8367, 0.1357, 0.8825], ["Y", 0.8946, 0.6797, 0.8234], ["O", 0.0139, 0.0167, 0.626], ["O", 0.9615, 0.4709, 0.9576], ["Y", 0.0051, 0.4577, 0.8738], ["Mg", 0.3243, 0.5834, 0.8825], ["O", 0.8191, 0.6506, 0.9639], ["Mg", 0.009, 0.6648, 0.647], ["O", 0.9633, 0.7291, 0.7336], ["O", 0.1935, 0.4865, 0.8523], ["O", 0.9139, 0.2557, 0.8505], ["O", 0.6611, 0.6064, 0.7363], ["Y", 0.4986, 0.6955, 0.648], ["Mg", 0.6279, 0.2008, 0.7631], ["O", 0.058, 0.0244, 0.6808], ["O", 0.6871, 0.8433, 0.6262], ["Y", 0.9353, 0.645, 0.9295], ["O", 0.3154, 0.8411, 0.7981], ["Mg", 0.0636, 0.0166, 0.8074], ["O", 0.4356, 0.3757, 0.7751], ["O", 0.9738, 0.2059, 0.7394], ["O", 0.3807, 0.6273, 0.7394], ["O", 0.8419, 0.674, 0.6254], ["O", 0.5128, 0.377, 0.8648], ["Y", 0.7565, 0.2769, 0.9283], ["Mg", 0.6546, 0.4533, 0.8931], ["Y", 0.1171, 0.8127, 0.7664], ["O", 0.1546, 0.8368, 0.6288], ["O", 0.3001, 0.4242, 0.9049], ["O", 0.7244, 0.3715, 0.6841], ["O", 0.5075, 0.5197, 0.6266], ["Mg", 0.8071, 0.7471, 0.711], ["O", 0.8479, 0.1617, 0.6266], ["Mg", 0.308, 0.2943, 0.8727], ["O", 0.6492, 0.6997, 0.6794], ["Y", 0.1998, 0.6225, 0.8169], ["Y", 0.1407, 0.4382, 0.9354], ["O", 0.1914, 0.3152, 0.9619], ["Y", 0.8962, 0.5356, 0.7118], ["Y", 0.3863, 0.3289, 0.9352], ["O", 0.2802, 0.1518, 0.9014], ["O", 0.9499, 0.2769, 0.9112], ["O", 0.1411, 0.799, 0.9589], ["Mg", 0.4558, 0.1199, 0.8963], ["O", 0.7655, 0.4035, 0.7501], ["O", 0.3994, 0.0478, 0.6843], ["Y", 0.8038, 0.0458, 0.7629], ["O", 0.6156, 0.9676, 0.8312], ["O", 0.1854, 0.346, 0.6279], ["Mg", 0.1617, 0.5041, 0.6506], ["O", 0.4007, 0.6356, 0.8006], ["Y", 0.8418, 0.0146, 0.9392], ["Mg", 0.6705, 0.7499, 0.886], ["Y", 0.4551, 0.8082, 0.7673], ["O", 0.8739, 0.6774, 0.6777], ["O", 0.003, 0.997, 0.9602], ["O", 0.0682, 0.9166, 0.8433], ["O", 0.667, 0.8323, 0.7813], ["O", 0.3153, 0.6618, 0.626], ["O", 0.8398, 0.4671, 0.9001], ["Mg", 0.274, 0.764, 0.9347], ["O", 0.2998, 0.6409, 0.9598], ["Y", 0.9449, 0.4053, 0.7707], ["O", 0.9454, 0.8245, 0.7906]]}, "definitions": "The barrier for holes is the channel's valence edge less the insulator's, and that for electrons is the insulator's conduction edge less the channel's. By our own rule, the glass's valence edge passes over one filled level for every 20 anions, which in oxides usually puts it 0.2 to 0.7 eV under the highest, and with nitrogen can put it further. Its conduction edge passes over up to as many empty levels that are spread over fewer than ten atoms.", "run_times": ["r²SCAN and HSE06 on the channel's crystal (4 atoms): 11 s on 16 vCPUs (Intel Xeon).", "melt, quench and vibrations of the glass with PET-MAD, 6 runs (108 atoms): 1,428 to 1,977 s each on 4 vCPUs (AMD EPYC).", "r²SCAN relaxation of the glass in the DFT code, 6 runs (108 atoms): 84 to 479 s each on 16 vCPUs (AMD EPYC, Intel Xeon).", "levels of the glass in the DFT code, once with HSE06 and twice with dielectric-dependent PBE0, 6 runs (108 atoms): 195 to 563 s each on 16 vCPUs (AMD EPYC, Intel Xeon).", "melt and quench of the insulator on the channel with PET-MAD, 10 runs (294 atoms): 842 to 1,812 s each on 16 vCPUs (AMD EPYC, Intel Xeon).", "r²SCAN relaxation of the stack in the DFT code, 10 runs (384 atoms): 378 to 953 s each on 16 vCPUs (AMD EPYC, Intel Xeon)."]}